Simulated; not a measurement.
{"material": "amorphous Ga₂O₃", "defect": "Ge in place of Ga", "method": "These results are calculated by density functional theory, in the hybrid HSE06 unless a key names another functional. The film is modelled by 6 periodic cells, with no surface, which were chosen from 8 for a low energy and a wide gap. First the learned potential PET-MAD-S 1.6 quenched them from the melt at about 50 K/ps, with springs to keep hot anions from pairing. r²SCAN then aged each by keeping whichever of over 100 local disturbances lowered it, and r²SCAN+rVV10 relaxed it to zero stress. Plain r²SCAN then relaxed its atoms once more. Each site is a random Ga atom of a cell. The film only relaxes about the defect, and isn't melted or annealed with it, so an impurity that was there during growth may be bonded otherwise. Our plane-wave PAW DFT code relaxed each charge at fixed volume and spin, first in r²SCAN (500 eV) from distorted starts and from the neighbouring charges' structures, and then in HSE06 (450 eV) from the best of those, at the k-point (¼, ¼, ¼), with Γ too for the band edges. Spin–orbit coupling and zero-point motion are left out. Charged cells have Kumagai and Oba's correction, and vertical levels that of Gake et al., both in our own code, with the film's dielectric constants from perturbation theory in r²SCAN, at Γ in one to three of its cells.", "known_error": "In our tests, mostly on vacancies, H and main-group guests in oxides and nitrides, a site's thermodynamic level in HSE06 moved by 0.05 eV in VASP at the same structures (root mean square), by 0.2 in a cell four times as large, and by 0.2 with 60% more starts, which moved a mean of six sites by 0.1. Most hardly moved, and a few by 1 eV or more. Those starts moved HSE06's vertical levels by 0.4 eV, and formation energies in both HSE06 and r²SCAN by 0.2, apart from two sites in Si₃N₄. Where we compared them, HSE06's gaps of such cells lay from about 1.5 eV under measured ones (SiO₂ and AlN) to about 1 over (Nb₂O₅), so whether a level near an edge is in a real film's gap isn't settled.", "check_against_measurements": "In HSE06, eleven vertical levels in amorphous oxides were 0.9 eV from measured absorption, photoemission and detrapping energies (root mean square), which misses our bar of 0.6, though an absorption also has the attraction that these leave out. The error in a change was 1.2 eV, against 2.1 for predicting none. HSE06's thermodynamic levels in two silicate glasses failed against redox potentials in melts: under 80% of pairs were in order, and changes were worse than predicting none. A melt compensates each charge and these cells don't, and the errors follow the defect's charge, by about 1 eV for each unit.", "definitions": "A level is the Fermi level at which two relaxed charges are equal in energy, whatever barrier lies between them. A vertical level keeps the atoms of its first charge, and has no attraction between electron and hole. Each method's edges are its own highest filled and lowest empty levels of the same cell with nothing added. They can be tail states, and they and the film's own traps can lie on the miscoordinated atoms that a fast quench leaves. U is the level at which a charge gains an electron less that at which it loses one. It is given only at sites where every carrier is on or beside the defect, and the spin on the Ge changes in both steps with no bond between anions made or broken, so its mean needn't be the difference of the mean levels. A carrier counts as spread if under about half of it lies in a sphere of 15 atoms' volume. So small a cell can't hold a shallow, hydrogen-like state. A state with no unpaired electron is spin-restricted. Each method has its own state of each charge, which is the lowest that it found, except that one with a spread carrier has to be 0.7 eV lower to count, and one with a carrier trapped elsewhere 0.5 eV. Charges that weren't tried can be lower, as the film itself can trap further carriers. A bond is any contact within 0.45 Å of the covalent radii's sum that no third atom bridges at over 80°. Formation energies have the Fermi level at the method's own valence edge, and exchange atoms with Ge and α-Ga. They leave out what the glass itself gained, where undoing the defect shows a gain. If the Ge held all the change, its formal valence would be the charge plus 3. An atom's spin or share is that in its Voronoi cell.", "charges_tried": ["+1", "0", "−1"], "site": "6 of 6", "place_angstrom": [9.34, 10.01, 10.29], "bonds_of_the_Ga_that_was_there_in_r2scan": "O at 1.87, O at 1.90, O at 1.94, O at 2.01, O at 2.08 Å", "the_host_cells_atoms_by_number_of_bonds_in_r2scan": {"Ga": {"4": 22, "5": 18, "6": 2}, "O": {"2": 3, "3": 56, "4": 4}}, "structure_before_relaxing_made_from_the_r2scan_host": {"lattice_angstrom": [[10.767, -0.296, 0.068], [-0.297, 10.896, -0.041], [0.068, -0.041, 10.843]], "positions_angstrom": {"Ga1": [1.14, 9.29, 4.59], "Ga2": [8.13, 7.17, 9.25], "Ga3": [4.79, 4.86, 0.23], "Ga4": [2.76, 0.01, 2.78], "Ga5": [1.93, 0.48, 8.75], "Ga6": [10.46, 2.01, 8.88], "Ga7": [9.62, 10.47, 2.36], "Ga8": [2.63, 6.65, 9.75], "Ga9": [4.43, 1.13, 6.6], "Ga10": [5.37, 4.27, 3.19], "Ga11": [-0.05, 8.77, 7.74], "Ga12": [5.37, 4.88, 6.39], "Ga13": [1.69, 6.55, 6.71], "Ga14": [8.33, 4.07, 7.97], "Ga15": [5.57, 1.28, 2.25], "Ga16": [6.08, 7.31, 3.98], "Ga17": [6.95, 11.04, 4.67], "Ga18": [4.02, 10.32, 0.0], "Ga19": [9.45, 6.31, 5.85], "Ga20": [8.25, 4.19, 0.0], "Ga21": [6.28, 8.05, 6.69], "Ga22": [5.65, 3.15, 8.64], "Ga23": [2.65, 7.14, 3.75], "Ga24": [8.39, 2.48, 2.87], "Ga25": [3.41, 2.12, 11.18], "Ga26": [9.33, 2.96, 5.45], "Ga27": [10.01, 5.32, 2.82], "Ga28": [4.48, 9.49, 4.92], "Ga29": [5.53, 7.92, 10.11], "Ga30": [7.33, 6.42, 1.52], "Ga31": [8.85, 9.33, 5.57], "Ga32": [0.51, 1.8, 3.92], "Ga33": [7.67, 0.89, 7.79], "Ga34": [1.18, 8.7, 1.13], "Ga35": [2.63, 3.78, 7.97], "Ga36": [0.85, 4.3, 10.81], "Ga37": [6.8, 9.46, 1.71], "Ga38": [7.45, 1.35, 10.71], "Ga39": [3.2, 9.1, 7.88], "Ga40": [2.76, 3.79, 5.13], "Ga41": [2.18, 4.18, 2.38], "O42": [0.66, 10.89, 3.37], "O43": [6.39, 8.95, 4.95], "O44": [4.17, 9.08, 9.45], "O45": [4.62, 4.16, 4.86], "O46": [1.85, 3.05, 0.83], "O47": [8.11, 0.2, 9.44], "O48": [8.92, 5.49, 1.32], "O49": [6.5, -0.11, 2.95], "O50": [2.04, 2.83, 3.69], "O51": [9.03, 2.27, 7.66], "O52": [2.38, 5.37, 3.85], "O53": [0.07, 2.28, 5.57], "O54": [6.5, 7.65, 8.47], "O55": [3.31, 2.58, 6.48], "O56": [-0.04, 7.01, 7.15], "O57": [5.67, 0.92, 0.41], "O58": [4.03, 4.42, 1.88], "O59": [1.33, 8.23, 2.96], "O60": [5.92, 6.48, 5.75], "O61": [3.74, 1.43, 2.11], "O62": [6.7, 3.9, 7.17], "O63": [8.67, 10.06, 3.92], "O64": [8.17, 10.5, 0.97], "O65": [7.73, 10.59, 6.42], "O66": [5.39, 0.42, 5.21], "O67": [0.04, 0.58, 9.38], "O68": [8.01, 1.86, 4.66], "O69": [8.22, 2.55, 1.02], "O70": [10.43, 9.47, 0.98], "O71": [10.1, 3.4, 10.07], "O72": [6.35, 2.79, 2.83], "O73": [1.39, 9.46, 8.58], "O74": [2.65, 9.86, 1.26], "O75": [4.5, 3.23, 10.19], "O76": [6.45, 5.7, 3.11], "O77": [9.35, 8.56, 9.07], "O78": [8.32, 7.74, 6.36], "O79": [4.35, 6.46, 10.46], "O80": [1.32, 7.36, -0.02], "O81": [1.92, 4.76, 6.51], "O82": [9.19, 4.58, 6.39], "O83": [7.26, 7.95, 2.61], "O84": [0.71, 5.12, 1.68], "O85": [3.22, 0.03, 7.41], "O86": [4.56, 8.86, 6.66], "O87": [2.82, 10.2, 4.4], "O88": [4.4, 4.49, 7.96], "O89": [2.01, 4.9, 9.48], "O90": [1.53, 2.37, 8.52], "O91": [10.02, 1.42, 2.63], "O92": [5.3, 9.14, 0.75], "O93": [4.32, 7.93, 3.7], "O94": [5.84, 1.42, 7.87], "O95": [7.25, 7.6, 0.01], "O96": [9.37, 3.82, 3.69], "O97": [3.19, 0.66, 10.14], "O98": [7.31, 2.98, 9.57], "O99": [10.65, 9.31, 6.05], "O100": [2.78, 7.21, 8.01], "O101": [6.56, 5.01, 0.49], "O102": [8.53, 5.39, 9.23], "O103": [2.04, 7.79, 5.41], "O104": [9.96, 6.56, 4.15], "Ge105": [9.34, 10.01, 10.29]}}, "gap_in_hse06_ev": 3.7, "gap_in_r2scan_ev": 2.48, "levels": [{"charges": "+1/0", "above_valence_edge_in_hse06_ev": 3.89, "below_conduction_edge_in_hse06_ev": -0.19, "notes_on_hse06": ["Here it lies above the conduction edge, so charge 0 is at best metastable."]}, {"charges": "0/−1", "above_valence_edge_in_hse06_ev": 3.05, "below_conduction_edge_in_hse06_ev": 0.65}, {"charges": "+1/−1", "above_valence_edge_in_hse06_ev": 3.47, "below_conduction_edge_in_hse06_ev": 0.23, "above_valence_edge_in_r2scan_ev": 2.56}], "vertical_levels": [{"from_charge": "0", "to_charge": "+1", "above_valence_edge_in_hse06_ev": 2.45, "below_conduction_edge_in_hse06_ev": 1.25}, {"from_charge": "−1", "to_charge": "0", "above_valence_edge_in_hse06_ev": 1.3, "below_conduction_edge_in_hse06_ev": 2.4}], "u_by_charge_in_hse06_ev": {"0": -0.84}, "states_in_hse06": [{"charge": "+1", "unpaired_electrons": 0, "lowest_of_the_charges_tried_at_fermi_levels": "below 3.47 eV", "formation_energy_in_r2scan_ev": -0.32, "correction_included_in_hse06_ev": 0.18, "bonds_of_the_added_Ge": "O at 1.77, O at 1.82, O at 1.83, O at 1.94, O at 2.03 Å", "unpaired_electrons_tried_in_either_method": [0], "starts": {"HSE06": 1, "r²SCAN": 6}, "largest_force_ev_per_angstrom": 0.039, "relaxed_positions_of_atoms_that_moved_over_0.15_angstrom": {"O67": [-0.01, 0.61, 9.56]}}, {"charge": "0", "unpaired_electrons": 1, "carriers": "on or beside the defect", "bonds_of_the_added_Ge": "O at 1.86, O at 1.98, O at 2.03, O at 2.07, O at 2.07 Å", "atoms_with_most_spin": [{"atom": "Ge105", "spin": 0.34}, {"atom": "O64", "spin": 0.12, "from_the_added_atom_angstrom": 2.0, "bonds": "Ga at 1.88, Ga at 2.00, Ge at 2.03 Å"}, {"atom": "O77", "spin": 0.12, "from_the_added_atom_angstrom": 2.0, "bonds": "Ga at 1.85, Ga at 1.86, Ge at 1.98 Å"}], "unpaired_electrons_tried_in_either_method": [1], "starts": {"HSE06": 2, "r²SCAN": 12}, "largest_force_ev_per_angstrom": 0.025}, {"charge": "−1", "unpaired_electrons": 0, "carriers": "on or beside the defect", "lowest_of_the_charges_tried_at_fermi_levels": "above 3.47 eV", "formation_energy_in_r2scan_ev": 4.79, "correction_included_in_hse06_ev": 0.1, "bonds_of_the_added_Ge": "O at 1.92, O at 1.95, O at 2.01 Å", "unpaired_electrons_tried_in_either_method": [0, 2], "starts": {"HSE06": 1, "r²SCAN": 27}, "largest_force_ev_per_angstrom": 0.036, "relaxed_positions_of_atoms_that_moved_over_0.15_angstrom": {"Ga5": [1.96, 0.5, 8.59], "Ga6": [10.54, 2.11, 8.57], "Ga7": [9.47, 10.43, 2.37], "Ga34": [1.08, 8.65, 1.27], "Ga37": [6.62, 9.45, 1.83], "Ga38": [7.55, 1.11, 10.96], "O49": [6.14, -0.26, 3.12], "O63": [8.56, 10.14, 3.99], "O64": [7.85, 10.7, 1.29], "O67": [0.01, 0.56, 8.57], "O70": [10.22, 9.09, 1.47], "O71": [10.14, 3.34, 9.94], "O77": [9.33, 8.63, 8.88], "O98": [7.36, 3.11, 9.47], "Ge105": [9.54, 10.22, 9.98]}}]}